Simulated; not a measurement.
{"formula": "BaMg(CO3)2", "space_group": "R-3m", "property": "infrared spectrum", "method": {"name": "r²SCAN, from the harmonic vibrations at Γ and the Born charges", "program": "dft", "known_error": "In our tests of r²SCAN on 200 measured infrared and Raman lines of 41 crystals, half of the frequencies were within 1.6% and nine in ten within 7%, soft ones worst, but no intensity was compared with a measurement."}, "notes": ["By symmetry, the optical modes are 3A1g + 4Eg, seen in Raman spectra alone; 4A2u + 5Eu, seen in infrared spectra alone; and A1u + A2g, seen in neither.", "The lines are at their harmonic, transverse frequencies, and a negative one is imaginary. Stability away from Γ wasn't calculated. Intensities are areas, averaged over directions and for a mole of the formula as it's written. A relative one has the largest as 100, and is null where symmetry forbids the line. Brackets give the direction of the field that is absorbed. Only the main shares of the kinetic energy are given. A line with no motion named may still stretch bonds.", "The remaining notes are on the crystal's structure and ground state.", "The gap in r²SCAN is typically 20 to 30% too narrow, by our tests."], "caution": "Some of these results are doubtful; see the notes after them.", "values": {"infrared_active_lines": 9, "strongest_line_cm-1": null, "as_calculated_for_the_unstable_structure": {"strongest_line_cm-1": 1456, "its_intensity_km_per_mol": 5111, "total_intensity_km_per_mol": 6981, "highest_polar_longitudinal_frequency_cm-1": 1582, "lines": [{"frequency_cm-1": -52, "symmetry": "A2g", "relative_intensity": null, "raman_active": false, "kinetic_energy": "O 100%", "motion": "turns CO₃ groups"}, {"frequency_cm-1": 96, "symmetry": "A1u", "relative_intensity": null, "raman_active": false, "kinetic_energy": "O 100%", "motion": "turns CO₃ groups"}, {"frequency_cm-1": 114, "symmetry": "Eg", "relative_intensity": null, "raman_active": true, "kinetic_energy": "O 85%", "motion": "shifts CO₃ groups"}, {"frequency_cm-1": 118, "symmetry": "Eu (⊥ c)", "relative_intensity": 5, "raman_active": false, "kinetic_energy": "Ba 51%, O 34%"}, {"frequency_cm-1": 122, "symmetry": "A2u (∥ c)", "relative_intensity": 3, "raman_active": false, "kinetic_energy": "Ba 50%, O 38%"}, {"frequency_cm-1": 199, "symmetry": "Eu (⊥ c)", "relative_intensity": 2, "raman_active": false, "kinetic_energy": "O 90%", "motion": "turns CO₃ groups"}, {"frequency_cm-1": 270, "symmetry": "Eg", "relative_intensity": null, "raman_active": true, "kinetic_energy": "O 97%", "motion": "turns CO₃ groups"}, {"frequency_cm-1": 291, "symmetry": "A1g", "relative_intensity": null, "raman_active": true, "kinetic_energy": "O 77%, C 23%", "motion": "shifts CO₃ groups"}, {"frequency_cm-1": 343, "symmetry": "Eu (⊥ c)", "relative_intensity": 19, "raman_active": false, "kinetic_energy": "Mg 72%, O 27%", "motion": "stretches Mg–O"}, {"frequency_cm-1": 367, "symmetry": "A2u (∥ c)", "relative_intensity": 5, "raman_active": false, "kinetic_energy": "Mg 88%", "motion": "stretches Mg–O"}, {"frequency_cm-1": 695, "symmetry": "Eu (⊥ c)", "relative_intensity": 0, "raman_active": false, "kinetic_energy": "O 89%", "motion": "bends CO₃ groups"}, {"frequency_cm-1": 696, "symmetry": "Eg", "relative_intensity": null, "raman_active": true, "kinetic_energy": "O 91%", "motion": "bends CO₃ groups"}, {"frequency_cm-1": 867, "symmetry": "A2u (∥ c)", "relative_intensity": 2, "raman_active": false, "kinetic_energy": "C 80%, O 20%", "motion": "bends CO₃ groups"}, {"frequency_cm-1": 874, "symmetry": "A1g", "relative_intensity": null, "raman_active": true, "kinetic_energy": "C 77%, O 23%", "motion": "bends CO₃ groups"}, {"frequency_cm-1": 1135, "symmetry": "A2u (∥ c)", "relative_intensity": 0, "raman_active": false, "kinetic_energy": "O 99%", "motion": "stretches C–O symmetrically"}, {"frequency_cm-1": 1135, "symmetry": "A1g", "relative_intensity": null, "raman_active": true, "kinetic_energy": "O 100%", "motion": "stretches C–O symmetrically"}, {"frequency_cm-1": 1456, "symmetry": "Eu (⊥ c)", "relative_intensity": 100, "raman_active": false, "kinetic_energy": "C 73%, O 27%", "motion": "stretches C–O antisymmetrically"}, {"frequency_cm-1": 1462, "symmetry": "Eg", "relative_intensity": null, "raman_active": true, "kinetic_energy": "C 73%, O 27%", "motion": "stretches C–O antisymmetrically"}]}}, "structure": {"cell": {"a": 5.034, "c": 16.578}, "sites": [["Ba", "3a", 0, 0, 0], ["Mg", "3b", 0, 0, 0.5], ["C", "6c", 0, 0, 0.2404], ["O", "18h", 0.1471, 0.8529, 0.2426]], "relaxed_in": "r²SCAN", "starting_structure": "a calculated one from the Materials Project"}, "ground_state": {"method": "r²SCAN", "program": "dft", "energy_above_hull_meV_per_atom": 2, "magnetic_order": "none"}, "notes_on_the_results": {"notes": ["No line or strength counts as a value, since the structure is unstable.", "The Born charges, as means over directions and each element's atoms, are 2.65 for Ba, 2.39 for Mg, 2.13 for C and −1.55 for O.", "An imaginary frequency means that in r²SCAN the crystal would distort along that vibration. Moving the atoms along the vibration at 52i cm⁻¹ would lower the space group to R-3."]}, "run_times": {"this_property": ["r²SCAN DFPT Γ-point phonons, permittivity and Born charges with their ground state (10 atoms, 108 k-points, 108-point k-mesh for the density and further k-points of its own for the field's response): 13 s on 16 vCPUs (AMD EPYC)."]}}